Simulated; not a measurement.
{"material": "amorphous Co₈₃B₁₇", "nominal_atomic_percent": {"B": 17.0, "Co": 83.0}, "how_its_cells_were_made": "The learned potential PET-OMat-S 1.0 cooled 4 melts of about 100 atoms (starting temperature 2500 to 2700 K) at 68 to 74 K/ps, with its pressure corrected to DFT's, to 45% of their starting temperature, and then to 300 K in a few ps. VASP, in r²SCAN at one k-point, with collinear spin from a ferromagnetic start, then relaxed each glass's atoms and volume at 0 K. So fast a quench leaves more disorder than a real glass has, and the composition may really crystallise or unmix.", "cell": "Number 4 of 4. One cell's values scatter about the glass's.", "atoms_in_the_cell": {"B": 17, "Co": 83}, "structure": {"method": "A learned potential's quench, relaxed in r²SCAN by VASP.", "cubic_cell_side_angstrom": 9.976, "positions_angstrom": {"B": [[0.24, 2.25, 8.55], [6.18, 9.6, 3.79], [7.8, 1.37, 6.96], [4.97, 1.83, 2.34], [1.13, 4.85, 9.87], [4.92, 0.28, 8.26], [2.94, 7.03, 7.96], [4.42, 5.9, 4.56], [9.7, 1.67, 4.15], [1.94, 4.77, 2.99], [8.48, 8.0, 0.94], [1.35, 8.53, 4.43], [4.78, 4.83, 9.7], [3.5, 1.44, 3.22], [1.35, 3.7, 6.01], [4.23, 7.89, 1.8], [6.74, 5.79, 7.8]], "Co": [[6.8, 0.88, 2.33], [5.29, 1.05, 0.39], [3.03, 7.43, 5.02], [6.91, 4.74, 9.68], [6.69, 2.61, 5.92], [2.36, 8.7, 8.74], [0.73, 0.16, 8.09], [1.16, 8.25, 6.63], [4.52, 8.85, 9.83], [0.9, 6.51, 4.3], [3.22, 2.03, 1.24], [7.41, 4.85, 6.07], [5.59, 7.53, 3.36], [2.55, 9.7, 0.99], [8.15, 6.39, 4.29], [6.37, 2.86, 3.49], [6.0, 5.16, 3.43], [0.6, 4.17, 7.88], [3.02, 0.01, 6.59], [9.71, 7.48, 2.54], [4.86, 3.94, 5.31], [8.51, 0.04, 0.87], [6.79, 9.54, 8.92], [7.47, 6.5, 2.04], [5.05, 1.26, 4.56], [9.06, 8.35, 8.83], [9.66, 4.88, 5.69], [5.41, 3.56, 1.31], [5.29, 6.18, 1.16], [0.79, 3.37, 4.11], [3.04, 7.04, 0.37], [3.12, 3.8, 7.04], [0.12, 9.83, 2.81], [7.17, 7.1, 9.64], [8.35, 3.48, 4.32], [5.51, 4.21, 7.63], [3.97, 5.95, 6.62], [2.25, 8.12, 2.64], [2.82, 9.85, 4.24], [6.19, 0.18, 6.57], [9.35, 3.51, 0.02], [1.72, 1.97, 7.17], [7.14, 8.44, 5.2], [8.66, 1.11, 8.76], [9.39, 8.56, 4.71], [7.68, 4.12, 1.88], [2.65, 4.85, 4.85], [6.34, 8.66, 1.24], [3.09, 0.95, 8.94], [4.55, 9.76, 2.5], [4.78, 8.89, 5.1], [1.55, 1.56, 2.92], [1.57, 5.96, 6.67], [3.18, 4.52, 1.03], [9.49, 2.32, 6.21], [7.37, 2.24, 0.44], [0.81, 0.45, 5.38], [8.71, 5.67, 8.18], [9.17, 5.93, 0.49], [1.95, 2.99, 9.4], [1.11, 3.52, 1.63], [3.82, 3.51, 3.18], [9.11, 7.08, 6.45], [4.53, 8.35, 7.35], [9.05, 2.14, 2.29], [2.76, 2.23, 5.06], [6.29, 1.93, 8.32], [4.39, 1.91, 6.89], [4.3, 2.97, 9.22], [0.68, 1.2, 0.51], [3.51, 6.13, 2.83], [7.91, 0.85, 4.63], [8.72, 9.57, 6.78], [9.59, 4.99, 2.89], [8.07, 3.4, 7.91], [5.07, 6.52, 8.69], [5.94, 6.53, 5.73], [7.06, 7.78, 7.42], [1.33, 6.08, 1.54], [0.63, 8.45, 0.6], [7.85, 8.77, 2.96], [2.91, 5.2, 8.77], [0.94, 6.69, 8.86]]}}, "density": {"method": "The volume that VASP's r²SCAN gave after the learned potential's quench.", "known_error": "Against 31 measured amorphous metals it was 3% high on average, and its root-mean-square error in a change was 9%.", "g_per_cm3": 8.49}}